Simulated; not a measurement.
{"formula": "Rb4Pd3Br10", "space_group": "I4/mmm", "property": "Bader charges", "method": {"name": "r²SCAN+rVV10, with Bader's analysis of the density", "program": "our DFT code", "known_error": "In our tests on over 100 crystals, our DFT code's and VASP's mean charges of an element differed by 0.01 e in the median, and by about 0.3 e at most, in perchlorates, where our DFT code's match a calculation with all the electrons."}, "notes": ["Sites are numbered by element in the order of the structure's list, and are given only where an element's atoms differ by 0.05 e or more.", "A Bader charge is not an oxidation state: in a salt it's usually smaller, and in an alloy it also counts how the atoms share the space.", "Our own script averages the atoms' charges, and gives any maximum of the density on a bond between two like atoms of a non-metal or metalloid to those atoms.", "Electrons between the atoms, as in an electride, count as an atom's unless the density has a maximum there.", "The remaining notes are on the crystal's structure and ground state.", "Without a U, r²SCAN+rVV10 can turn an insulating oxide or halide with moments into a metal.", "r²SCAN+rVV10 can give a metal moments that are too large, or that the real one lacks, and can choose the wrong order."], "values": {"mean_charges_e": {"Rb": 0.86, "Pd": 0.55, "Br": -0.51}, "charges_of_unlike_sites_e": {"Br1": -0.48, "Br2": -0.46, "Br3": -0.63, "Br4": -0.48}, "mean_basin_volumes_Å3": {"Rb": 28.1, "Pd": 16.2, "Br": 33.9}}, "structure": {"cell": {"a": 5.202, "c": 37.316}, "sites": [["Rb", "4e", 0, 0, 0.3003], ["Rb", "4e", 0, 0, 0.4316], ["Pd", "2a", 0, 0, 0], ["Pd", "4e", 0, 0, 0.1394], ["Br", "4c", 0, 0.5, 0], ["Br", "4e", 0, 0, 0.0704], ["Br", "4e", 0, 0, 0.2093], ["Br", "8g", 0, 0.5, 0.1375]], "relaxed_in": "r²SCAN+rVV10", "starting_structure": "a calculated one from the Alexandria database"}, "ground_state": {"method": "r²SCAN+rVV10", "program": "our DFT code", "energy_above_hull_meV_per_atom": 0, "magnetic_order": "antiferromagnetic"}, "run_times": {"this_property": ["Our DFT code, r²SCAN+rVV10 single point with Bader charges (34 atoms, 100 k-points, spin-polarised): 2.6 min on 16 vCPUs (Intel Xeon)."]}}